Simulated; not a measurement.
{"formula": "SrNi2Ge2", "space_group": "I4/mmm", "property": "surface energy and work function", "of": {"face": "(0 0 1)", "terminations": ["Ge, with 2 Ni at 1.11 Å beneath it as cut", "Sr, with Ge at 1.48 Å beneath it as cut"]}, "method": {"name": "r²SCAN on a slab", "program": "dft", "known_error": "In our r²SCAN tests, work functions were 0.2 eV too low on average and up to 0.7 (37 faces of 16 crystals), and five elements' mean surface energies within 21% of measurement; compounds' are untested."}, "notes": ["The slab has no spin, so any moment that Ni would take up at the face is left out.", "The surface stress is rough: in our test on one face of a metal, it went from 0.8 to 1.9 N/m with the mesh and the thickness.", "The cut breaks 23.2 Sr–Ge (3.29 Å) and 23.2 Sr–Ni (3.32 Å) bonds per nm², for the two new faces together.", "The slab's two sides differ, so its energy and stress are their means, and any pair of numbers is in the order of the terminations.", "The slab is bare and stoichiometric. A learned potential (PET-OMat) chose its cut and starting positions, from which r²SCAN relaxed it, with its middle held. A reconstruction may have been missed, and no other thickness was tried."], "values": {"mean_surface_energy_J_per_m2": 1.08, "work_function_eV": [4.67, 2.58], "mean_tensile_surface_stress_averaged_over_directions_N_per_m": 0.6, "outer_atoms_move_out_from_slab_middle_A": [{"Ge": -0.14}, {"Sr": -0.15}]}, "structure": {"cell": {"a": 4.15, "c": 10.359}, "sites": [["Sr", "2a", 0, 0, 0], ["Ni", "4d", 0, 0.5, 0.25], ["Ge", "4e", 0, 0, 0.357]], "relaxed_in": "r²SCAN", "starting_structure": "a calculated one from the Materials Project", "slab": {"atoms": 15, "thickness_A": 15.5, "surface_cell": {"a": 4.15, "b": 4.15, "gamma": 90.0}}}, "ground_state": {"method": "r²SCAN", "program": "dft", "energy_above_hull_meV_per_atom": 0, "magnetic_order": "none"}, "notes_on_the_results": {"notes": ["Another cut of this face gives 1.04 J/m²."]}, "run_times": {"this_property": ["The learned potential PET-OMat, first guess at the structure, which DFT may not use (5 atoms): 8 s on 4 vCPUs (Intel Xeon).", "The learned potential PET-OMat, screening and relaxations of candidate slabs, 3 runs (at most 112 atoms): from 41 s (1 face) to 3.5 min (12 faces) on 16 vCPUs (AMD EPYC), summing to 5.0 min.", "r²SCAN relaxation in a fixed cell (30 atoms, 45 k-points, cell with vacuum, 6 steps): 5 s on one H100 GPU.", "r²SCAN relaxation in a fixed cell (15 atoms, 81 k-points, cell with vacuum, 4 steps): 52 s on 4 vCPUs (Intel Xeon Platinum 8259CL).", "r²SCAN relaxation in a fixed cell, 3 runs (cell with vacuum): from 37 s (20 atoms, 81 k-points, 6 steps) to 88 s (40 atoms, 35 k-points, 5 steps) on 16 vCPUs (AMD EPYC), summing to 2.9 min.", "r²SCAN single point, 5 runs: from 35 s (5 atoms, 2,548 k-points) to 4.3 min (30 atoms, 98 k-points, cell with vacuum) on 4 vCPUs, summing to 7.9 min.", "r²SCAN single point, 5 runs: from 30 s (10 atoms, 1,300 k-points) to 1.7 min (40 atoms, 70 k-points, cell with vacuum) on 16 vCPUs (AMD EPYC), summing to 4.4 min.", "Together these used 3.9 vCPU-hours and 5 s of an H100.", "These runs were for 5 cuts of its faces together."]}}